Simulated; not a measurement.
{"formula": "LaRhSb", "space_group": "P6_3/mmc", "property": "Bader charges", "method": {"name": "r²SCAN+rVV10, with Bader's analysis of the density", "program": "our DFT code", "known_error": "In our tests on over 100 crystals, our DFT code's and VASP's mean charges of an element differed by 0.01 e in the median, and by about 0.3 e at most, in perchlorates, where our DFT code's match a calculation with all the electrons."}, "notes": ["A Bader charge is not an oxidation state: in a salt it's usually smaller, and in an alloy it also counts how the atoms share the space.", "Our own script averages the atoms' charges, and gives any maximum of the density on a bond between two like atoms of a non-metal or metalloid to those atoms.", "Electrons between the atoms, as in an electride, count as an atom's unless the density has a maximum there.", "The values leave out spin–orbit coupling."], "caution": "The crystal's structure or ground state is in some doubt; see the notes after the results.", "values": {"mean_charges_e": {"La": 1.59, "Rh": -0.99, "Sb": -0.6}, "mean_basin_volumes_Å3": {"La": 22.3, "Rh": 24.3, "Sb": 27.8}}, "structure": {"cell": {"a": 4.5, "c": 8.478}, "sites": [["La", "2a", 0, 0, 0], ["Rh", "2c", "1/3", "2/3", 0.25], ["Sb", "2d", "1/3", "2/3", 0.75]], "relaxed_in": "r²SCAN+rVV10", "starting_structure": "a calculated one from the Alexandria database"}, "ground_state": {"method": "r²SCAN+rVV10", "program": "our DFT code", "energy_above_hull_meV_per_atom": 42, "magnetic_order": "none"}, "notes_on_the_results": {"notes": ["The remaining notes are on the crystal's structure and ground state.", "The crystal lies 42 meV per atom above another structure of this formula, one from the Materials Project in space group Pnma."]}, "run_times": {"this_property": ["Our DFT code, r²SCAN+rVV10 single point with Bader charges (6 atoms, 726 k-points): 26 s on 4 vCPUs (Intel Xeon)."]}}